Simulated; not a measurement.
{"formula": "YCuGa", "space_group": "P-6m2", "property": "optical response and colour of a metal", "method": {"name": "r²SCAN", "program": "dft", "known_error": "In our tests on 21 metals, its reflectance near 633 nm missed the measured one by 4 percentage points in the median, but by 19 to 28 in copper, TiN and AuAl₂, and in an earlier test by 38 in VN."}, "notes": ["The spectrum is that of independent particles, without local fields or spin–orbit coupling. The free electrons' damping isn't calculated, but taken as 0.1 eV. The transitions between bands are smeared by 0.1 eV, and their lifetimes, which would smooth peaks and dips, are left out.", "A reflectance is a flat surface's at normal incidence, and the colour is that of its mirror reflection in daylight. They and ε are means over polarisations. The film is free-standing and has that mean ε, and the sunlight is AM1.5G. The sphere is far smaller than the wavelength, and a value for a range is a mean over photon energy. The dip is the lowest clear local minimum from 390 to 750 nm, and its place is only rough.", "r²SCAN puts the filled d bands of Cu too high, so any transitions from them begin too low, in a true metal by some tenths of an eV.", "The lowest plasmon is taken as the first energy at which ε₁ rises through zero with an ε₂ under 2, or under 5 if that zero is sharp. The strongest peak of energy loss can lie far higher. Over 8 eV ε₁ often grazes zero, so the plasmon can be many eV wide, and another zero could have counted. Its energy hasn't been tested against measurement."], "caution": "The crystal's structure or ground state is in some doubt; see the notes after the results.", "structure": {"cell": {"a": 4.319, "c": 3.558}, "sites": [["Y", "1a", 0, 0, 0], ["Cu", "1d", "1/3", "2/3", 0.5], ["Ga", "1f", "2/3", "1/3", 0.5]], "relaxed_in": "r²SCAN", "starting_structure": "a calculated one from the Open Quantum Materials Database"}, "values": {"unscreened_plasma_energy_of_free_electrons_eV": 4.91, "least_unscreened_plasma_energy_over_polarisations_eV": 3.88, "polarisation_of_plasmon_and_onset": "along c", "lowest_plasmon_eV": 13.62, "interband_onset_eV": null, "reflectance_percent": {"450 nm": 33, "550 nm": 57, "633 nm": 60, "650 nm": 60}, "permittivity_at_633_nm": {"ε1": -6.1, "ε2": 14}, "dip_in_reflectance": {"wavelength_nm": 410, "reflectance_percent": 29}, "interband_ε2": {"0.5 eV": 44, "0.75 eV": 42, "1 eV": 31, "1.25 eV": 12, "1.5 eV": 16, "2 eV": 13, "3 eV": 5.4, "5 eV": 9.9}, "plasmonic_quality_−ε1/ε2_at_633_nm": 0.44, "colour_CIELAB": {"L*": 79, "a*": -4, "b*": 23, "C*": 23}, "sunlight_absorbed_by_an_opaque_piece_percent": 41, "daylight_through_a_10_nm_film_percent": 39, "width_of_hyperbolic_range_eV": 0.0, "absorption_of_a_small_sphere_in_water_um2_per_um3": {"400 to 700 nm": 27, "700 to 1350 nm": 7.0}, "mean_interband_ε2_from_800_to_2500_nm": 28}, "ground_state": {"method": "r²SCAN", "program": "dft", "energy_above_hull_meV_per_atom": 12, "magnetic_order": "none"}, "notes_on_the_results": {"notes": ["The free electrons' plasma energy is 4.91 eV (3.9 across c and 6.5 along c). The plasmon is given for light polarised along c, where the crystal conducts best. That polarisation's ε₁ first rises through zero at 1.81 eV, but with an ε₂ of 14 that is too damped to count as a plasmon. The lowest zero that is sharp, or has little loss, is the plasmon at 13.62 eV.", "Up to 8 eV, the mean ε₂ of the transitions between bands has local peaks of 45 at 0.6 eV, 21 at 1.6 eV and 11 at 4.4 eV. For light polarised along c, the ε₂ of the transitions between bands is already over 1 at 0.3 eV, the lowest energy that is looked at, so no onset is given. A clear window, in which it stays under 1 just above the plasmon, is looked for only where the plasmon lies under 5 eV.", "At 633 nm, by axis, ε is −8.9 + 12i across c and −0.55 + 17i along c. Depending on the polarisation, it reflects 64% across c and 52% along c, a contrast of 13 points by the unrounded values.", "Between 0.5 and 5 eV, a small sphere of it in water absorbs with its most prominent peak at 2.56 eV, where its cross-section for each volume is 41 μm² per μm³ and ε is −1.5 + 5.1i for the polarisation that absorbs most. By 5 eV that cross-section has risen further, to 58. The sphere's plasmon needs ε₁ near −3.5 and a small ε₂.", "From 2.69 eV to 3.35 eV, ε₁ is negative for one polarisation and positive for another, and that is the widest of several such stretches. But to count as hyperbolic it has to be larger in size than ε₂ in both, and no such range is 0.05 eV wide. Within that stretch it comes nearest at 2.81 eV, where ε is 1.3 + 4.4i across c and −2.5 + 8.6i along c.", "The remaining notes are on the crystal's structure and ground state.", "The crystal's relaxation began in space group P-6m2 with 6 atoms in the primitive cell, and ended within 0.03 Å of a smaller cell in that group.", "The crystal lies 12 meV per atom above another structure of this formula, one from Alexandria in space group Pnma."]}, "run_times": {"this_property": ["r²SCAN single point with independent-particle optics (3 atoms, 1,200 k-points, 46 bands, k·p interpolation between the k-points): 31 s on 4 vCPUs (AMD EPYC)."]}}